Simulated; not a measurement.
{"formula": "MgB4O7", "space_group": "Cmcm", "property": "band gap", "method": {"name": "HSE06, without phonons or spin–orbit coupling, but for the values that name the coupling", "program": "dft"}, "notes": ["HSE06's band edges were sought on its k-mesh, at points where the ground state's bands lie at or near their edges, and where its own levels pointed to a narrower gap. So a place that symmetry doesn't fix is usually taken from those bands, and is only rough.", "Coordinates of k are in the reciprocal axes of the conventional cell."], "structure": {"cell": {"a": 10.817, "b": 6.512, "c": 5.138}, "sites": [["Mg", "4c", 0, 0.2305, 0.25], ["B", "8e", 0.2968, 0, 0], ["B", "8g", 0.1174, 0.8045, 0.25], ["O", "4c", 0, 0.9181, 0.25], ["O", "8g", 0.219, 0.9761, 0.25], ["O", "16h", 0.1282, 0.3181, 0.5202]], "relaxed_in": "r²SCAN", "starting_structure": "a calculated one from the Alexandria database"}, "values": {"band_gap_eV": 8.93, "gap_type": "indirect", "valence_top_at": "near k = (0, 0, 0.31)", "conduction_bottom_at": "Γ", "least_direct_gap_eV": 9.06, "least_direct_gap_at": "Γ", "band_gap_with_spin_orbit_eV": 8.93}, "ground_state": {"method": "r²SCAN", "program": "dft", "energy_above_hull_meV_per_atom": 21, "band_gap_eV": 7.67, "magnetic_order": "none"}, "notes_on_the_results": {"notes": ["Spin–orbit coupling doesn't change the gap in r²SCAN on this structure, and so is taken not to change HSE06's.", "The remaining notes are on the crystal's structure and ground state.", "The crystal lies 21 meV per atom above another structure of this formula, one from the Materials Project in space group Pbca."], "on_the_method": {"known_error": "In our tests on 19 crystals other than halides to which it gave over 6 eV, HSE06 missed the measured gap, mostly an edge of absorption, by 0.65 eV on average, and was usually too narrow."}}, "run_times": {"this_property": ["HSE06 single point with band energies (24 atoms, 36 k-points, bands at 4 k-points): 19 s on 16 vCPUs (AMD EPYC).", "r²SCAN+SOC single point with band energies (24 atoms, 75 k-points, with a search for the band edges over many further k-points): 19 s on 16 vCPUs (AMD EPYC).", "Together these used 10 vCPU-minutes.", "Of these, the runs added for a study of the band edges with spin–orbit coupling (methods run: r²SCAN+SOC) used 5.1 vCPU-minutes.", "A calculation may also rest on runs that weren't added for it."]}}